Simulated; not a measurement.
{"material": "ErAs on diamond(001)", "family": "contacts to diamond", "design": {"semiconductor": "diamond", "face": "(001)", "contact": "ErAs", "termination": null}, "name": "ErAs on diamond(001)", "semiconductor": "diamond", "semiconductor_face": "(001)", "contact": "ErAs", "contact_structure": "rock salt", "contact_space_group": "Fm-3m", "spin": "none, so any magnetic order is left out", "terminating_element": null, "segregated_element": null, "method": "Periodic cells of alternating semiconductor and contact, each with two interfaces and its own orientation of the contact, which takes the strain. The learned potential PET-MAD chose each cell's endings and arrangement. Our DFT code then relaxed all but the semiconductor's middle in r²SCAN (PAW, 480 eV). A barrier joins r²SCAN's Fermi level to the bulk's HSE06 band edges through the electrostatic potential in that middle, with spin–orbit coupling in the valence edge. It and the interface energy are means of the cell's two interfaces. The interface energy is against the bulk semiconductor and the strained contact, whose strain energy is the learned potential's, at the chemical potentials given, which are in the middle of any range that is left free, and against the pure element for any added atoms. That with no reservoir has each cell at the potentials that favour it least, of those that the two crystals allow. A relaxation has settled once its forces are under 0.12 eV/Å and the next step promises under 0.03 eV, or once they are under 0.35 eV/Å and two steps have gained under 0.03 eV.", "check_against_measurements": {"summary": "This method failed its comparison with measurements on such contacts. Against published hole barriers of 38 contacts on bare or terminated diamond, it was 0.62 eV off (root mean square), and 0.31 eV too high on average. The difference between two contacts or terminations was 0.66 eV off, which ties with the 0.67 eV of predicting none. Compounds and interface energies are unchecked. That comparison came before terminated faces were made to keep their order, and a rerun of most of those cases was no better. The calculated gap is 5.30 eV, against a measured 5.47 (as quoted by Baumann and Nemanich, Journal of Applied Physics 83, 2072, 1998). So these values are this method's, and aren't known to be a real contact's.", "properties": {}}, "known_limit": "Where our DFT code holds a lanthanide's 4f shell in the core, it uses pslibrary's PAW files with an added f projector. That projector was set by agreement with VASP, so a repeat in VASP isn't wholly independent.", "notes": ["with one cell, the barrier is that of the arrangement found, and another search could give a different one", "arsenic's chemical potential is against its layers as r²SCAN relaxed them, which lie much further apart than in grey arsenic", "the 4f electrons of Er are held in the core, as for a trivalent atom", "every interface is clean and at 0 K; the search lets the outer 3 to 4 Å of each crystal mix, which for a reactive metal can take up most or all of the contact, as that may be only 11 Å thick", "the search is short and can miss the lowest arrangement, and the barriers have no image lowering or band bending", "the k-mesh is shifted to leave out the zone's centre, so states at a band's very edge aren't sampled; a negative barrier means that the Fermi level lies in the band, and its size is rough", "VASP supplied the band edges' small steps from the k-mesh to the true extrema, and the spin–orbit shift", "the learned potential was given Y in place of Er"], "electron_barrier_eV": 3.76, "hole_barrier_eV": 1.53, "hse06_band_gap_eV": 5.3, "interface_energy_J_per_m2": 4.82, "interface_energy_with_no_reservoir_J_per_m2": 6.19, "values_are": "means over the cells", "cells_without_a_result": 0, "barrier_standard_error_eV": 0.14, "barrier_standard_error_is": "from the 0.14 eV by which such a contact's cells usually scatter", "chemical_potentials_against_the_elements_eV": {"C": 0.0, "Er": -1.8, "As": -1.8}, "cells": [{"contact_face": "(100)", "contact_strains_percent": [-2.0, -2.0], "area_angstrom2": 31.7, "formula": "C109As7Er10", "electron_barrier_eV": 3.76, "hole_barrier_eV": 1.53, "interface_energy_J_per_m2": 4.82, "rough_electron_barriers_at_the_semiconductors_upper_and_lower_faces_from_the_field_in_its_middle_eV": [3.69, 3.83], "k_mesh": [6, 6, 1], "largest_force_eV_per_angstrom": 0.241, "relaxation_settled": true, "thickest_mixed_layer_angstrom": 0.3, "contact_atoms": 17, "contact_atoms_over_3.6_angstrom_from_the_semiconductors": 11, "structure_from_the_learned_potential": {"lattice_angstrom": [[2.518, 5.035, 0.0], [-5.035, 2.518, 0.0], [1.379, 0.431, 33.697]], "species": ["Er", "As", "As", "Er", "Er", "C", "Er", "C", "C", "C", "C", "C", "C", "C", "C", "C", "C", "C", "C", "C", "C", "C", "C", "C", "C", "C", "C", "C", "C", "C", "C", "C", "C", "C", "C", "C", "C", "C", "C", "C", "C", "C", "C", "C", "C", "C", "C", "C", "C", "C", "C", "C", "C", "C", "C", "C", "C", "C", "C", "C", "C", "C", "C", "C", "C", "C", "C", "C", "C", "C", "C", "C", "C", "C", "C", "C", "C", "C", "C", "C", "C", "C", "C", "C", "C", "C", "C", "C", "C", "C", "C", "C", "C", "C", "C", "C", "C", "C", "C", "C", "C", "C", "C", "C", "C", "C", "C", "C", "C", "C", "C", "C", "C", "C", "C", "Er", "Er", "As", "As", "Er", "As", "Er", "Er", "Er", "As", "As"], "cartesian_positions_angstrom": [[-3.897, 4.426, -14.254], [-1.376, 3.189, -14.215], [-2.65, 6.941, -13.948], [-0.126, 5.712, -13.6], [-1.298, 3.014, -11.4], [-0.116, 5.935, -11.242], [-2.553, 6.908, -10.897], [-0.07, 6.308, -9.877], [-2.536, 3.8, -9.755], [0.031, 1.651, -9.735], [0.14, 3.293, -9.694], [-1.26, 1.319, -8.951], [-1.304, 3.748, -8.924], [-3.751, 3.828, -8.912], [-1.248, 6.324, -8.907], [1.167, 3.687, -8.796], [1.25, 5.021, -8.068], [-1.251, 5.061, -8.057], [-3.784, 2.518, -8.034], [-1.298, 2.512, -7.978], [-3.72, 5.025, -7.936], [2.514, 5.025, -7.148], [-0.007, 5.041, -7.137], [-2.528, 2.527, -7.101], [-0.006, 2.506, -7.092], [-2.495, 5.042, -7.098], [-0.01, 3.777, -6.23], [-0.003, 6.295, -6.23], [-2.512, 6.301, -6.224], [-0.008, 1.243, -6.234], [-2.512, 3.782, -6.219], [-1.26, 1.253, -5.335], [1.253, 3.777, -5.345], [-1.259, 6.295, -5.336], [-3.777, 3.781, -5.336], [-1.263, 3.778, -5.33], [1.258, 2.522, -4.45], [1.259, 5.032, -4.449], [-3.775, 2.52, -4.449], [-1.258, 2.516, -4.447], [-1.26, 5.036, -4.444], [0.0, 5.036, -3.561], [-2.518, 2.518, -3.561], [-2.518, 5.036, -3.561], [0.0, 0.0, -3.561], [0.0, 2.518, -3.561], [0.0, 6.294, -2.67], [-2.518, 3.777, -2.67], [-2.518, 6.294, -2.67], [0.0, 1.259, -2.67], [0.0, 3.777, -2.67], [1.259, 3.777, -1.78], [-1.259, 1.259, -1.78], [-1.259, 3.777, -1.78], [-1.259, 6.294, -1.78], [-3.777, 3.777, -1.78], [1.259, 5.036, -0.89], [-1.259, 2.518, -0.89], [-1.259, 5.036, -0.89], [-3.777, 2.518, -0.89], [1.259, 2.518, -0.89], [-2.518, 5.036, 0.0], [0.0, 0.0, 0.0], [0.0, 2.518, 0.0], [0.0, 5.036, 0.0], [-2.518, 2.518, 0.0], [-2.518, 6.294, 0.89], [0.0, 1.259, 0.89], [0.0, 3.777, 0.89], [-2.518, 1.259, 0.89], [-2.518, 3.777, 0.89], [-1.259, 3.777, 1.78], [-1.259, 6.294, 1.78], [-3.777, 3.777, 1.78], [1.259, 3.777, 1.78], [-1.259, 1.259, 1.78], [-1.259, 5.036, 2.67], [-3.777, 2.518, 2.67], [1.259, 2.518, 2.67], [1.259, 5.036, 2.67], [-1.259, 2.518, 2.67], [0.0, 2.518, 3.561], [0.0, 5.036, 3.561], [-2.518, 2.518, 3.561], [-2.518, 5.036, 3.561], [0.0, 0.0, 3.561], [0.008, 3.777, 4.452], [-2.507, 3.777, 4.449], [0.004, 1.255, 4.456], [0.008, 6.296, 4.454], [-2.51, 6.296, 4.454], [-1.239, 3.773, 5.338], [-3.774, 3.768, 5.335], [1.272, 3.771, 5.345], [-1.263, 1.241, 5.349], [-1.251, 6.302, 5.344], [-3.766, 5.017, 6.207], [-1.27, 2.515, 6.202], [-1.231, 5.036, 6.229], [-3.797, 2.52, 6.242], [1.263, 5.028, 6.276], [0.0, 2.504, 7.054], [-2.441, 5.016, 7.092], [-2.574, 2.526, 7.11], [2.505, 5.022, 7.203], [0.009, 5.047, 7.218], [-2.58, 6.197, 7.953], [-2.499, 3.785, 8.021], [-2.504, 1.339, 8.02], [0.014, 1.339, 8.037], [-0.012, 3.691, 8.036], [-1.288, 1.714, 8.838], [1.367, 3.294, 8.831], [-1.267, 3.415, 8.847], [-3.753, 4.177, 8.858], [-1.493, 7.049, 9.955], [0.058, 3.268, 10.729], [-1.47, 0.892, 10.79], [-3.791, 2.347, 13.622], [-1.26, 1.108, 13.755], [0.007, 3.614, 13.655], [-2.514, 4.861, 13.845], [-3.784, 2.347, 16.673], [-0.005, 3.604, 16.617], [-1.267, 1.091, 16.674], [-2.523, 4.865, 16.654]]}, "structure_relaxed_in_r2scan": {"lattice_angstrom": [[2.518, 5.035, 0.0], [-5.035, 2.518, 0.0], [1.36, 0.318, 33.38]], "species": ["Er", "As", "As", "Er", "Er", "C", "Er", "C", "C", "C", "C", "C", "C", "C", "C", "C", "C", "C", "C", "C", "C", "C", "C", "C", "C", "C", "C", "C", "C", "C", "C", "C", "C", "C", "C", "C", "C", "C", "C", "C", "C", "C", "C", "C", "C", "C", "C", "C", "C", "C", "C", "C", "C", "C", "C", "C", "C", "C", "C", "C", "C", "C", "C", "C", "C", "C", "C", "C", "C", "C", "C", "C", "C", "C", "C", "C", "C", "C", "C", "C", "C", "C", "C", "C", "C", "C", "C", "C", "C", "C", "C", "C", "C", "C", "C", "C", "C", "C", "C", "C", "C", "C", "C", "C", "C", "C", "C", "C", "C", "C", "C", "C", "C", "C", "C", "Er", "Er", "As", "As", "Er", "As", "Er", "Er", "Er", "As", "As"], "cartesian_positions_angstrom": [[-3.909, 4.483, -14.173], [-1.391, 3.241, -14.138], [-2.676, 7.002, -13.917], [-0.155, 5.764, -13.605], [-1.287, 3.009, -11.421], [-0.094, 5.967, -11.271], [-2.564, 7.024, -10.957], [-0.075, 6.41, -9.886], [-2.538, 3.68, -9.762], [0.023, 1.645, -9.765], [0.108, 3.335, -9.673], [-1.273, 1.318, -8.949], [-1.279, 3.751, -8.928], [-3.76, 3.809, -8.919], [-1.275, 6.33, -8.922], [1.172, 3.697, -8.799], [1.247, 5.03, -8.065], [-1.247, 5.048, -8.072], [-3.805, 2.522, -8.028], [-1.285, 2.514, -7.982], [-3.706, 5.015, -7.958], [2.506, 5.038, -7.142], [-0.007, 5.041, -7.146], [-2.533, 2.526, -7.11], [-0.003, 2.503, -7.102], [-2.489, 5.03, -7.106], [0.002, 3.775, -6.239], [-0.007, 6.293, -6.239], [-2.511, 6.299, -6.236], [-0.006, 1.25, -6.23], [-2.51, 3.777, -6.221], [-1.264, 1.257, -5.341], [1.261, 3.778, -5.345], [-1.259, 6.296, -5.342], [-3.778, 3.775, -5.337], [-1.254, 3.776, -5.339], [1.257, 2.518, -4.452], [1.257, 5.035, -4.452], [-3.775, 2.516, -4.449], [-1.257, 2.518, -4.45], [-1.258, 5.035, -4.45], [0.0, 5.036, -3.561], [-2.518, 2.518, -3.561], [-2.518, 5.036, -3.561], [0.0, 0.0, -3.561], [0.0, 2.518, -3.561], [0.0, 6.294, -2.67], [-2.518, 3.777, -2.67], [-2.518, 6.294, -2.67], [0.0, 1.259, -2.67], [0.0, 3.777, -2.67], [1.259, 3.777, -1.78], [-1.259, 1.259, -1.78], [-1.259, 3.777, -1.78], [-1.259, 6.294, -1.78], [-3.777, 3.777, -1.78], [1.259, 5.036, -0.89], [-1.259, 2.518, -0.89], [-1.259, 5.036, -0.89], [-3.777, 2.518, -0.89], [1.259, 2.518, -0.89], [-2.518, 5.036, 0.0], [0.0, 0.0, 0.0], [0.0, 2.518, 0.0], [0.0, 5.036, 0.0], [-2.518, 2.518, 0.0], [-2.518, 6.294, 0.89], [0.0, 1.259, 0.89], [0.0, 3.777, 0.89], [-2.518, 1.259, 0.89], [-2.518, 3.777, 0.89], [-1.259, 3.777, 1.78], [-1.259, 6.294, 1.78], [-3.777, 3.777, 1.78], [1.259, 3.777, 1.78], [-1.259, 1.259, 1.78], [-1.259, 5.036, 2.67], [-3.777, 2.518, 2.67], [1.259, 2.518, 2.67], [1.259, 5.036, 2.67], [-1.259, 2.518, 2.67], [0.0, 2.518, 3.561], [0.0, 5.036, 3.561], [-2.518, 2.518, 3.561], [-2.518, 5.036, 3.561], [0.0, 0.0, 3.561], [0.008, 3.779, 4.448], [-2.517, 3.777, 4.447], [-0.007, 1.257, 4.449], [0.0, 6.295, 4.452], [-2.516, 6.296, 4.454], [-1.246, 3.778, 5.333], [-3.785, 3.773, 5.333], [1.266, 3.782, 5.352], [-1.268, 1.263, 5.353], [-1.256, 6.296, 5.345], [-3.763, 5.026, 6.204], [-1.273, 2.533, 6.216], [-1.225, 5.03, 6.233], [-3.801, 2.522, 6.237], [1.249, 5.044, 6.275], [0.011, 2.518, 7.063], [-2.432, 5.008, 7.1], [-2.583, 2.535, 7.115], [2.504, 5.033, 7.187], [0.007, 5.049, 7.216], [-2.592, 6.211, 7.94], [-2.512, 3.779, 8.032], [-2.535, 1.341, 8.024], [0.003, 1.341, 8.035], [-0.012, 3.712, 8.042], [-1.298, 1.708, 8.837], [1.372, 3.316, 8.821], [-1.275, 3.4, 8.856], [-3.763, 4.168, 8.878], [-1.414, 7.135, 10.172], [0.071, 3.223, 10.699], [-1.424, 0.843, 10.719], [-3.844, 2.248, 13.468], [-1.312, 1.015, 13.598], [-0.039, 3.527, 13.558], [-2.571, 4.76, 13.597], [-3.822, 2.279, 16.455], [-0.04, 3.541, 16.426], [-1.301, 1.028, 16.498], [-2.559, 4.796, 16.416]]}}], "notes_on_the_results": {"notes": ["the search could add or remove atoms at the chemical potentials given, as if from a reservoir, and the interface energy includes what that gained; had the two crystals been their only source, with pure elements left over, the same cells would give 6.19 J/m², or less if those elements reacted in turn"]}, "run_times": ["structure search with the learned potential PET-MAD (126 atoms): 498 s on 16 vCPUs (Intel Xeon).", "r²SCAN relaxation in our DFT code (126 atoms): 75 s on 16 vCPUs (AMD EPYC).", "r²SCAN single point in our DFT code (126 atoms): 332 s on 16 vCPUs (Intel Xeon)."]}